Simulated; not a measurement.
{"material": "amorphous Si₃N₄ on SiGe", "family": "amorphous insulators on silicon, germanium and other cubic channels", "design": {"channel": "SiGe", "host": "Si", "guest": null, "share": 0.3, "nitrogen": 1}, "what": "one periodic stack of amorphous Si₃N₄ and SiGe(001), with two interfaces", "formula": "Ge44N104Si114", "method": "A stack is periodic, with two abrupt interfaces on SiGe(001), and has no native oxide, interlayer, hydrogen or fixed charge. The insulator has just enough extra anions to take the electrons of the faces' cut bonds. The channel is an unstrained, ordered cell of eight atoms, and not a random alloy. The insulator was melted and quenched between the faces by the learned potential PET-MAD, with every mass set to 25 u, under restraints that keep the channel whole, its back bonds free of anions, the anions apart and the film unpolarised. Then r²SCAN relaxed it for up to about eight steps at one k-point, with the channel's inner planes held, and lined up the two sides by the potentials at their atoms. The insulator's edges are medians over 4 cells of the glass alone, which PET-MAD quenched and r²SCAN relaxed. They are from PBE0 with 1/ε∞ of exact exchange, in one snapshot of PET-MAD's zero-point and 300 K vibrations. The channel's edges are HSE06's at r²SCAN's lattice, with the valence edge raised as spin–orbit coupling raises r²SCAN's. The code is our DFT code, but for the channel's lattice and spin–orbit shift and the glass's ε∞, which are VASP's.", "check_against_measurements": {"summary": "This method failed its check, against internal photoemission from one group on 12 channels and photoemission from seven groups on silicon. Between channels, a change in the insulator's conduction edge over the channel's valence edge was 0.68 eV off (root mean square), where 0.5 was allowed and predicting no change gives 0.70. A change of insulator was 0.69 eV off for electrons, against 0.64, and 0.87 for holes, against 0.92. Without silica, both were about twice as far off as predicting no change. Against internal photoemission, the conduction edges of insulators other than silica lay 0.5 eV too low on silicon, on average, and 0.5 eV too high on germanium. Barriers for holes were 0.7 eV too high on average, and Al₂O₃'s and HfO₂'s on silicon 0.9 to 2.3 eV too high. Nine of the alloy channels weren't compared, SiGe among them. The channel's gap, which the barrier for electrons subtracts, is unchecked, as are the density, the permittivity and the bonds.", "properties": {}}, "caveats": ["The potential feels no long-range field, and it sets where the ions near the interface end up, and so the interface's dipole. Melting eight pairs again in r²SCAN moved their mean barriers by up to 0.7 eV, and the standard errors leave that out.", "A stack has a gap if r²SCAN gives it over 0.3 eV at its one k-point. The others are averaged in, and the mean is unsound if they are the majority.", "By our own rule, a cell is partly crystallised if its cations' strongest Bragg peak is over half a perfect crystal's. Glassy ones have 0.15 to 0.4 of it, and some lie between.", "The hybrid's gaps of these glasses can miss those of real films by about 2 eV either way. Silica's is 9.9 eV against a measured 8.9 (Afanas'ev and Stesmans, 2000)."], "this_stack": {"electron_barrier_ev": 1.287, "hole_barrier_ev": 2.488, "r2scan_gap_at_one_k_point_ev": 0.329}, "mean_of_all_stacks": {"electron_barrier_ev": null, "hole_barrier_ev": null, "percent_with_a_gap": 20.0}, "partly_crystallised": false, "strongest_bragg_peak_of_the_cations": 0.187, "mean_atom_of_the_channel_faces": {"bonds_to_insulator_anions": 1.812, "bonds_to_insulator_cations": 0.312, "bonds_along_the_face": 0.125, "share_with_under_four_bonds": 0.125}, "largest_force_left_ev_angstrom": 0.128, "quench_ps": 13.8, "structure_from_learned_potential": {"lattice_angstrom": [[11.106, 0.0, 0.0], [0.0, 11.106, 0.0], [0.0, 0.0, 33.036]], "sites_fractional": [["Si", 0.0487, 0.0415, 0.4348], ["Ge", 0.2507, 0.229, 0.416], ["Si", 0.0522, 0.5214, 0.4201], ["Ge", 0.2635, 0.7388, 0.4121], ["Si", 0.4803, 0.9359, 0.4187], ["Ge", 0.7591, 0.2282, 0.4433], ["Si", 0.4643, 0.4378, 0.4343], ["Ge", 0.728, 0.7302, 0.4075], ["Si", 0.1309, 0.3694, 0.3768], ["Ge", 0.3867, 0.1018, 0.379], ["Si", 0.1235, 0.8847, 0.3824], ["Ge", 0.3892, 0.5933, 0.379], ["Si", 0.6211, 0.3536, 0.3912], ["Ge", 0.8939, 0.1242, 0.3879], ["Si", 0.6156, 0.8675, 0.369], ["Ge", 0.891, 0.614, 0.379], ["Si", 0.9979, 0.2498, 0.3381], ["Ge", 0.2456, 0.9968, 0.336], ["Si", 0.0071, 0.7544, 0.338], ["Ge", 0.2471, 0.4975, 0.3346], ["Si", 0.5079, 0.243, 0.3403], ["Ge", 0.7544, 0.0086, 0.3388], ["Si", 0.4933, 0.7344, 0.334], ["Ge", 0.7405, 0.4886, 0.3415], ["Si", 0.1223, 0.125, 0.2942], ["Ge", 0.3778, 0.375, 0.2942], ["Si", 0.1223, 0.625, 0.2942], ["Ge", 0.3778, 0.875, 0.2942], ["Si", 0.6223, 0.125, 0.2942], ["Ge", 0.8778, 0.375, 0.2942], ["Si", 0.6223, 0.625, 0.2942], ["Ge", 0.8778, 0.875, 0.2942], ["Si", 0.0027, 0.0, 0.2521], ["Ge", 0.2472, 0.25, 0.2521], ["Si", 0.0027, 0.5, 0.2521], ["Ge", 0.2472, 0.75, 0.2521], ["Si", 0.5027, 0.0, 0.2521], ["Ge", 0.7472, 0.25, 0.2521], ["Si", 0.5027, 0.5, 0.2521], ["Ge", 0.7472, 0.75, 0.2521], ["Si", 0.1223, 0.375, 0.2101], ["Ge", 0.3778, 0.125, 0.2101], ["Si", 0.1223, 0.875, 0.2101], ["Ge", 0.3778, 0.625, 0.2101], ["Si", 0.6223, 0.375, 0.2101], ["Ge", 0.8778, 0.125, 0.2101], ["Si", 0.6223, 0.875, 0.2101], ["Ge", 0.8778, 0.625, 0.2101], ["Si", 0.0027, 0.25, 0.1681], ["Ge", 0.2472, 0.0, 0.1681], ["Si", 0.0027, 0.75, 0.1681], ["Ge", 0.2472, 0.5, 0.1681], ["Si", 0.5027, 0.25, 0.1681], ["Ge", 0.7472, 0.0, 0.1681], ["Si", 0.5027, 0.75, 0.1681], ["Ge", 0.7472, 0.5, 0.1681], ["Si", 0.1223, 0.125, 0.1261], ["Ge", 0.3778, 0.375, 0.1261], ["Si", 0.1223, 0.625, 0.1261], ["Ge", 0.3778, 0.875, 0.1261], ["Si", 0.6223, 0.125, 0.1261], ["Ge", 0.8778, 0.375, 0.1261], ["Si", 0.6223, 0.625, 0.1261], ["Ge", 0.8778, 0.875, 0.1261], ["Si", 0.0061, 0.9991, 0.0836], ["Ge", 0.2478, 0.2494, 0.0827], ["Si", 0.002, 0.5005, 0.0856], ["Ge", 0.2543, 0.751, 0.085], ["Si", 0.4949, 0.0089, 0.0828], ["Ge", 0.756, 0.247, 0.0841], ["Si", 0.5135, 0.4945, 0.0868], ["Ge", 0.7408, 0.7528, 0.0799], ["Si", 0.1288, 0.3862, 0.0434], ["Ge", 0.378, 0.1359, 0.0369], ["Si", 0.1305, 0.8755, 0.0436], ["Ge", 0.3799, 0.6064, 0.0457], ["Si", 0.6502, 0.3922, 0.0452], ["Ge", 0.8943, 0.1299, 0.0397], ["Si", 0.6076, 0.8886, 0.0376], ["Ge", 0.8854, 0.6256, 0.0429], ["Si", 0.0099, 0.2743, 0.9998], ["Ge", 0.2596, 0.9777, 0.9955], ["Si", 0.0382, 0.7244, 0.0054], ["Ge", 0.2044, 0.5583, 0.0037], ["Si", 0.5236, 0.2771, 0.0075], ["Ge", 0.7266, 0.0455, 0.0011], ["Si", 0.4585, 0.788, 0.9958], ["Ge", 0.7935, 0.4939, 0.9918], ["Si", 0.7862, 0.5702, 0.5734], ["Si", 0.9089, 0.914, 0.8254], ["N", 0.6315, 0.7192, 0.6782], ["Si", 0.7167, 0.9929, 0.7619], ["Si", 0.1399, 0.8262, 0.7955], ["Si", 0.2576, 0.263, 0.5505], ["Si", 0.504, 0.0505, 0.8133], ["Si", 0.3923, 0.8496, 0.8301], ["N", 0.732, 0.8795, 0.7257], ["Si", 0.3082, 0.2518, 0.7008], ["Si", 0.5662, 0.6099, 0.7121], ["Si", 0.5665, 0.3495, 0.6826], ["Si", 0.4415, 0.4098, 0.7566], ["N", 0.2867, 0.092, 0.7133], ["N", 0.3078, 0.5557, 0.956], ["N", 0.4293, 0.1259, 0.8514], ["Si", 0.7088, 0.3117, 0.8775], ["N", 0.4745, 0.4733, 0.4841], ["Si", 0.8909, 0.4875, 0.8639], ["N", 0.1786, 0.8824, 0.7496], ["N", 0.851, 0.0999, 0.6473], ["N", 0.0895, 0.5232, 0.9325], ["Si", 0.5241, 0.7801, 0.471], ["Si", 0.2541, 0.8626, 0.9217], ["Si", 0.0216, 0.3856, 0.9364], ["N", 0.0403, 0.7074, 0.6923], ["Si", 0.8544, 0.1657, 0.8083], ["N", 0.9188, 0.4969, 0.8122], ["Si", 0.5056, 0.8611, 0.5519], ["Si", 0.5276, 0.9751, 0.6191], ["N", 0.8118, 0.2831, 0.7772], ["N", 0.2607, 0.329, 0.6002], ["Si", 0.1535, 0.2662, 0.6315], ["Si", 0.9398, 0.6475, 0.7966], ["N", 0.8752, 0.2002, 0.5605], ["Si", 0.848, 0.0155, 0.9105], ["Si", 0.8305, 0.749, 0.8715], ["Si", 0.4583, 0.5345, 0.9632], ["Si", 0.9272, 0.6151, 0.7086], ["N", 0.7873, 0.4153, 0.5906], ["N", 0.1005, 0.2532, 0.9542], ["N", 0.4, 0.8093, 0.4388], ["Si", 0.2113, 0.2684, 0.7825], ["N", 0.6329, 0.9873, 0.6552], ["N", 0.5442, 0.9365, 0.8502], ["N", 0.8526, 0.6041, 0.6632], ["Si", 0.1061, 0.9802, 0.5648], ["N", 0.481, 0.0537, 0.9324], ["Si", 0.0233, 0.6644, 0.9235], ["Si", 0.1979, 0.0223, 0.6765], ["Si", 0.1155, 0.8353, 0.7031], ["Si", 0.2895, 0.0667, 0.5965], ["N", 0.2417, 0.8666, 0.6699], ["N", 0.1863, 0.1373, 0.877], ["Si", 0.0335, 0.7204, 0.5632], ["Si", 0.1155, 0.0822, 0.8309], ["N", 0.9656, 0.1103, 0.9104], ["N", 0.0911, 0.7386, 0.6122], ["N", 0.6207, 0.1109, 0.7877], ["Si", 0.6131, 0.8007, 0.8373], ["Si", 0.606, 0.128, 0.9393], ["Si", 0.9206, 0.3409, 0.5785], ["N", 0.2579, 0.3206, 0.8271], ["N", 0.05, 0.9728, 0.6868], ["Si", 0.105, 0.473, 0.5184], ["Si", 0.9425, 0.7124, 0.6375], ["N", 0.7688, 0.8675, 0.5115], ["N", 0.4014, 0.242, 0.5307], ["N", 0.6286, 0.6418, 0.7591], ["N", 0.2627, 0.7828, 0.8207], ["N", 0.2261, 0.3815, 0.5175], ["N", 0.6606, 0.6161, 0.6018], ["Si", 0.9416, 0.2215, 0.8747], ["Si", 0.2164, 0.8153, 0.623], ["Si", 0.2761, 0.0107, 0.7594], ["Si", 0.7598, 0.2156, 0.5256], ["N", 0.0743, 0.324, 0.7649], ["Si", 0.9275, 0.3909, 0.7729], ["N", 0.8538, 0.8437, 0.65], ["Si", 0.9404, 0.9719, 0.6495], ["N", 0.4957, 0.6403, 0.9992], ["Si", 0.67, 0.2243, 0.754], ["Si", 0.6571, 0.3232, 0.6005], ["N", 0.5572, 0.0029, 0.5369], ["Si", 0.7008, 0.6019, 0.6529], ["N", 0.5673, 0.3274, 0.7363], ["N", 0.6614, 0.6997, 0.4568], ["Si", 0.2265, 0.571, 0.9142], ["N", 0.4893, 0.8431, 0.6015], ["N", 0.7852, 0.5767, 0.5207], ["N", 0.8681, 0.6761, 0.752], ["N", 0.4713, 0.3772, 0.9713], ["N", 0.2634, 0.5508, 0.8641], ["Si", 0.0754, 0.3742, 0.717], ["N", 0.919, 0.6276, 0.8871], ["N", 0.9029, 0.6653, 0.5866], ["Si", 0.7312, 0.7572, 0.7583], ["N", 0.24, 0.9206, 0.5873], ["N", 0.1661, 0.3167, 0.6823], ["Si", 0.663, 0.9804, 0.4969], ["N", 0.1671, 0.7238, 0.9015], ["N", 0.4116, 0.3295, 0.6703], ["N", 0.4525, 0.4688, 0.8071], ["N", 0.145, 0.6394, 0.4397], ["N", 0.922, 0.7401, 0.4781], ["N", 0.2032, 0.1147, 0.7901], ["N", 0.5223, 0.5224, 0.9147], ["Si", 0.7103, 0.855, 0.6752], ["N", 0.1957, 0.1195, 0.5575], ["N", 0.1804, 0.9904, 0.9447], ["N", 0.9636, 0.3668, 0.8885], ["N", 0.0094, 0.2767, 0.6155], ["N", 0.381, 0.5654, 0.6209], ["Si", 0.6677, 0.5734, 0.9064], ["N", 0.1073, 0.63, 0.5273], ["N", 0.7195, 0.1196, 0.4876], ["N", 0.0883, 0.6776, 0.8042], ["N", 0.3755, 0.3433, 0.8879], ["N", 0.9632, 0.9993, 0.4722], ["N", 0.7185, 0.1184, 0.7211], ["N", 0.337, 0.8397, 0.9695], ["N", 0.6176, 0.4966, 0.6798], ["Si", 0.3137, 0.22, 0.8625], ["N", 0.6232, 0.1736, 0.9885], ["N", 0.0071, 0.0127, 0.6032], ["Si", 0.0485, 0.6572, 0.4794], ["N", 0.5057, 0.7504, 0.52], ["Si", 0.7726, 0.7145, 0.4939], ["N", 0.3578, 0.3224, 0.4439], ["N", 0.443, 0.0958, 0.5997], ["N", 0.2178, 0.1239, 0.6392], ["Si", 0.382, 0.406, 0.6227], ["N", 0.7372, 0.0364, 0.9424], ["N", 0.3469, 0.8941, 0.8825], ["N", 0.8576, 0.9041, 0.8777], ["N", 0.064, 0.9353, 0.8255], ["N", 0.9167, 0.3792, 0.9754], ["N", 0.6422, 0.2236, 0.5608], ["Si", 0.9279, 0.142, 0.6045], ["N", 0.032, 0.8644, 0.5392], ["N", 0.3967, 0.9607, 0.7892], ["Si", 0.4922, 0.3667, 0.9193], ["Si", 0.517, 0.5575, 0.6], ["N", 0.9792, 0.4237, 0.5417], ["N", 0.61, 0.2666, 0.911], ["N", 0.3209, 0.3131, 0.7486], ["N", 0.0018, 0.4986, 0.472], ["N", 0.1535, 0.1412, 0.4463], ["Si", 0.8737, 0.4554, 0.5024], ["N", 0.7982, 0.3287, 0.4903], ["N", 0.4856, 0.7235, 0.8226], ["Si", 0.119, 0.1196, 0.9242], ["N", 0.5261, 0.4036, 0.5997], ["Si", 0.4517, 0.007, 0.8866], ["N", 0.9872, 0.7587, 0.9597], ["Si", 0.4959, 0.6126, 0.786], ["Si", 0.9259, 0.8855, 0.4998], ["Si", 0.3473, 0.4342, 0.8444], ["N", 0.7356, 0.576, 0.9511], ["Si", 0.7148, 0.1226, 0.6696], ["N", 0.6555, 0.2581, 0.6512], ["Si", 0.5089, 0.1472, 0.5527], ["N", 0.6881, 0.8529, 0.7963], ["N", 0.6828, 0.7109, 0.8763], ["Si", 0.1915, 0.6744, 0.8451], ["N", 0.7923, 0.2006, 0.8585], ["N", 0.9556, 0.4649, 0.7245], ["Si", 0.3755, 0.3608, 0.4945], ["N", 0.9959, 0.1801, 0.8293], ["N", 0.8816, 0.7622, 0.8237], ["N", 0.5749, 0.9293, 0.4593], ["N", 0.8478, 0.0211, 0.7927], ["N", 0.437, 0.5579, 0.7379], ["N", 0.7375, 0.4581, 0.8736]]}, "structure_after_r2scan": {"lattice_angstrom": [[11.106, 0.0, 0.0], [0.0, 11.106, 0.0], [0.0, 0.0, 33.036]], "sites_fractional": [["Si", 0.0436, 0.0406, 0.4317], ["Ge", 0.2445, 0.2289, 0.414], ["Si", 0.0481, 0.5216, 0.4183], ["Ge", 0.2591, 0.7383, 0.4103], ["Si", 0.4744, 0.9377, 0.4155], ["Ge", 0.7551, 0.2305, 0.4401], ["Si", 0.4574, 0.4399, 0.4327], ["Ge", 0.7247, 0.7313, 0.405], ["Si", 0.1274, 0.3689, 0.3757], ["Ge", 0.3824, 0.1048, 0.3782], ["Si", 0.1223, 0.8832, 0.3823], ["Ge", 0.3855, 0.5932, 0.3787], ["Si", 0.6136, 0.3517, 0.3911], ["Ge", 0.8919, 0.1245, 0.3862], ["Si", 0.6118, 0.8694, 0.3669], ["Ge", 0.8892, 0.6151, 0.3779], ["Si", 0.9952, 0.25, 0.337], ["Ge", 0.2437, 0.9948, 0.3355], ["Si", 0.0063, 0.7548, 0.3373], ["Ge", 0.2454, 0.4961, 0.3339], ["Si", 0.505, 0.2422, 0.3391], ["Ge", 0.7536, 0.0083, 0.3375], ["Si", 0.4913, 0.7323, 0.3334], ["Ge", 0.7375, 0.4878, 0.3414], ["Si", 0.1223, 0.125, 0.2942], ["Ge", 0.3778, 0.375, 0.2942], ["Si", 0.1223, 0.625, 0.2942], ["Ge", 0.3778, 0.875, 0.2942], ["Si", 0.6223, 0.125, 0.2942], ["Ge", 0.8778, 0.375, 0.2942], ["Si", 0.6223, 0.625, 0.2942], ["Ge", 0.8778, 0.875, 0.2942], ["Si", 0.0027, 0.0, 0.2521], ["Ge", 0.2472, 0.25, 0.2521], ["Si", 0.0027, 0.5, 0.2521], ["Ge", 0.2472, 0.75, 0.2521], ["Si", 0.5027, 0.0, 0.2521], ["Ge", 0.7472, 0.25, 0.2521], ["Si", 0.5027, 0.5, 0.2521], ["Ge", 0.7472, 0.75, 0.2521], ["Si", 0.1223, 0.375, 0.2101], ["Ge", 0.3778, 0.125, 0.2101], ["Si", 0.1223, 0.875, 0.2101], ["Ge", 0.3778, 0.625, 0.2101], ["Si", 0.6223, 0.375, 0.2101], ["Ge", 0.8778, 0.125, 0.2101], ["Si", 0.6223, 0.875, 0.2101], ["Ge", 0.8778, 0.625, 0.2101], ["Si", 0.0027, 0.25, 0.1681], ["Ge", 0.2472, 0.0, 0.1681], ["Si", 0.0027, 0.75, 0.1681], ["Ge", 0.2472, 0.5, 0.1681], ["Si", 0.5027, 0.25, 0.1681], ["Ge", 0.7472, 0.0, 0.1681], ["Si", 0.5027, 0.75, 0.1681], ["Ge", 0.7472, 0.5, 0.1681], ["Si", 0.1223, 0.125, 0.1261], ["Ge", 0.3778, 0.375, 0.1261], ["Si", 0.1223, 0.625, 0.1261], ["Ge", 0.3778, 0.875, 0.1261], ["Si", 0.6223, 0.125, 0.1261], ["Ge", 0.8778, 0.375, 0.1261], ["Si", 0.6223, 0.625, 0.1261], ["Ge", 0.8778, 0.875, 0.1261], ["Si", 0.0013, 0.0018, 0.0832], ["Ge", 0.2436, 0.2523, 0.0828], ["Si", 0.9977, 0.503, 0.0851], ["Ge", 0.2493, 0.7573, 0.0843], ["Si", 0.4918, 0.0104, 0.0823], ["Ge", 0.751, 0.2515, 0.0836], ["Si", 0.5088, 0.499, 0.086], ["Ge", 0.7378, 0.7542, 0.0801], ["Si", 0.1222, 0.3857, 0.0426], ["Ge", 0.3707, 0.1373, 0.0365], ["Si", 0.1204, 0.8758, 0.0422], ["Ge", 0.3734, 0.6109, 0.0446], ["Si", 0.6412, 0.394, 0.0434], ["Ge", 0.8868, 0.1311, 0.0385], ["Si", 0.6011, 0.8869, 0.0369], ["Ge", 0.8777, 0.6263, 0.0417], ["Si", 0.9981, 0.2786, 0.9987], ["Ge", 0.2488, 0.9801, 0.995], ["Si", 0.0276, 0.726, 0.0037], ["Ge", 0.1953, 0.5609, 0.0038], ["Si", 0.5126, 0.277, 0.0067], ["Ge", 0.7151, 0.0476, 0.0009], ["Si", 0.4501, 0.7913, 0.9938], ["Ge", 0.7811, 0.4977, 0.9907], ["Si", 0.7726, 0.5729, 0.5712], ["Si", 0.8951, 0.9182, 0.8242], ["N", 0.616, 0.7227, 0.6762], ["Si", 0.7018, 0.9951, 0.7609], ["Si", 0.1258, 0.8287, 0.7944], ["Si", 0.2444, 0.264, 0.5478], ["Si", 0.4873, 0.0526, 0.8109], ["Si", 0.378, 0.8534, 0.8288], ["N", 0.7176, 0.8832, 0.724], ["Si", 0.2934, 0.2553, 0.6989], ["Si", 0.5525, 0.6132, 0.7104], ["Si", 0.5517, 0.3527, 0.6805], ["Si", 0.427, 0.413, 0.755], ["N", 0.2696, 0.0958, 0.7114], ["N", 0.2937, 0.5565, 0.9548], ["N", 0.4136, 0.128, 0.8489], ["Si", 0.6948, 0.3152, 0.8755], ["N", 0.4697, 0.4721, 0.4829], ["Si", 0.8756, 0.4906, 0.8625], ["N", 0.1613, 0.8851, 0.748], ["N", 0.836, 0.1031, 0.6445], ["N", 0.0751, 0.5258, 0.9296], ["Si", 0.5182, 0.7822, 0.4678], ["Si", 0.243, 0.8661, 0.9211], ["Si", 0.0066, 0.389, 0.9351], ["N", 0.0219, 0.7113, 0.6889], ["Si", 0.8418, 0.1695, 0.8068], ["N", 0.9036, 0.5001, 0.8104], ["Si", 0.4992, 0.863, 0.5491], ["Si", 0.5154, 0.9786, 0.6169], ["N", 0.7984, 0.2851, 0.7747], ["N", 0.2478, 0.3291, 0.5977], ["Si", 0.1404, 0.2678, 0.6294], ["Si", 0.9263, 0.6507, 0.7953], ["N", 0.8615, 0.2038, 0.558], ["Si", 0.8392, 0.0129, 0.9109], ["Si", 0.8167, 0.7516, 0.8696], ["Si", 0.4437, 0.5341, 0.9621], ["Si", 0.9116, 0.6168, 0.7068], ["N", 0.7731, 0.4177, 0.5873], ["N", 0.0854, 0.2565, 0.9522], ["N", 0.3948, 0.8117, 0.4357], ["Si", 0.1969, 0.2723, 0.781], ["N", 0.6198, 0.9909, 0.6532], ["N", 0.5265, 0.9385, 0.8473], ["N", 0.8367, 0.6068, 0.6614], ["Si", 0.0926, 0.9811, 0.5628], ["N", 0.4718, 0.0566, 0.9299], ["Si", 0.0097, 0.6667, 0.9218], ["Si", 0.1821, 0.0256, 0.6746], ["Si", 0.0991, 0.8383, 0.7015], ["Si", 0.2761, 0.0687, 0.5941], ["N", 0.2258, 0.87, 0.6685], ["N", 0.173, 0.1408, 0.8754], ["Si", 0.0201, 0.7224, 0.5614], ["Si", 0.1023, 0.0859, 0.8298], ["N", 0.9541, 0.1102, 0.9078], ["N", 0.0763, 0.7428, 0.6104], ["N", 0.6033, 0.1123, 0.7845], ["Si", 0.5982, 0.8028, 0.8354], ["Si", 0.597, 0.1293, 0.9381], ["Si", 0.907, 0.3441, 0.5762], ["N", 0.2453, 0.3248, 0.8254], ["N", 0.0341, 0.9752, 0.6842], ["Si", 0.0941, 0.4752, 0.5168], ["Si", 0.9285, 0.7156, 0.6362], ["N", 0.7598, 0.871, 0.5083], ["N", 0.388, 0.2419, 0.5281], ["N", 0.6149, 0.6461, 0.757], ["N", 0.2496, 0.7846, 0.8187], ["N", 0.2152, 0.3832, 0.5152], ["N", 0.6462, 0.6179, 0.5996], ["Si", 0.9268, 0.2236, 0.8733], ["Si", 0.2005, 0.8197, 0.6216], ["Si", 0.2597, 0.0142, 0.7576], ["Si", 0.7468, 0.2199, 0.5227], ["N", 0.0607, 0.3277, 0.7628], ["Si", 0.9134, 0.3939, 0.7715], ["N", 0.8376, 0.847, 0.6475], ["Si", 0.9246, 0.9746, 0.6469], ["N", 0.485, 0.6429, 0.9966], ["Si", 0.6563, 0.2269, 0.7519], ["Si", 0.6433, 0.3254, 0.598], ["N", 0.5474, 0.0057, 0.5337], ["Si", 0.6856, 0.6058, 0.6508], ["N", 0.5526, 0.3302, 0.734], ["N", 0.6544, 0.7009, 0.454], ["Si", 0.2132, 0.5738, 0.9131], ["N", 0.4802, 0.8471, 0.5984], ["N", 0.7757, 0.5799, 0.5186], ["N", 0.855, 0.6793, 0.7503], ["N", 0.4582, 0.3769, 0.9702], ["N", 0.2527, 0.5544, 0.8627], ["Si", 0.0602, 0.3762, 0.7148], ["N", 0.9071, 0.6315, 0.8843], ["N", 0.8904, 0.666, 0.5851], ["Si", 0.7186, 0.7608, 0.7569], ["N", 0.2264, 0.9227, 0.5856], ["N", 0.1522, 0.3187, 0.6801], ["Si", 0.6545, 0.9839, 0.4939], ["N", 0.1547, 0.7261, 0.8998], ["N", 0.397, 0.3327, 0.668], ["N", 0.4388, 0.4718, 0.8051], ["N", 0.1381, 0.6413, 0.4382], ["N", 0.9126, 0.7422, 0.4754], ["N", 0.189, 0.1186, 0.7885], ["N", 0.5101, 0.5225, 0.9137], ["Si", 0.696, 0.8586, 0.6736], ["N", 0.182, 0.1204, 0.555], ["N", 0.1697, 0.9945, 0.9436], ["N", 0.9473, 0.3696, 0.8871], ["N", 0.9968, 0.2783, 0.6127], ["N", 0.3647, 0.5662, 0.6174], ["Si", 0.6545, 0.5751, 0.9051], ["N", 0.0945, 0.632, 0.5256], ["N", 0.7083, 0.1243, 0.4844], ["N", 0.0744, 0.6802, 0.8032], ["N", 0.365, 0.3445, 0.8859], ["N", 0.9528, 0.0001, 0.4682], ["N", 0.7056, 0.1226, 0.7188], ["N", 0.3272, 0.8432, 0.9678], ["N", 0.6007, 0.5006, 0.6772], ["Si", 0.2998, 0.2229, 0.8607], ["N", 0.6137, 0.1759, 0.9868], ["N", 0.9912, 0.0149, 0.6004], ["Si", 0.0387, 0.6589, 0.4774], ["N", 0.4987, 0.7537, 0.517], ["Si", 0.7635, 0.7174, 0.4917], ["N", 0.3478, 0.3282, 0.4418], ["N", 0.4299, 0.0969, 0.5968], ["N", 0.2031, 0.1251, 0.6367], ["Si", 0.3676, 0.4075, 0.6201], ["N", 0.7266, 0.0362, 0.9417], ["N", 0.3319, 0.8981, 0.8809], ["N", 0.8437, 0.9065, 0.876], ["N", 0.0501, 0.939, 0.8236], ["N", 0.905, 0.3829, 0.9744], ["N", 0.6289, 0.2263, 0.558], ["Si", 0.9138, 0.1448, 0.6019], ["N", 0.0207, 0.8658, 0.5367], ["N", 0.3808, 0.9631, 0.7864], ["Si", 0.4808, 0.3667, 0.9184], ["Si", 0.5031, 0.5596, 0.5984], ["N", 0.968, 0.4251, 0.5395], ["N", 0.5992, 0.2681, 0.9096], ["N", 0.3061, 0.317, 0.7466], ["N", 0.9925, 0.501, 0.4699], ["N", 0.1468, 0.1409, 0.4442], ["Si", 0.8635, 0.4584, 0.5003], ["N", 0.7892, 0.3318, 0.4875], ["N", 0.4713, 0.7265, 0.8201], ["Si", 0.1066, 0.123, 0.9231], ["N", 0.5123, 0.4059, 0.597], ["Si", 0.4377, 0.0106, 0.8848], ["N", 0.975, 0.7614, 0.9578], ["Si", 0.4831, 0.6149, 0.7845], ["Si", 0.9164, 0.888, 0.4966], ["Si", 0.3356, 0.4371, 0.8434], ["N", 0.7319, 0.5788, 0.9478], ["Si", 0.7009, 0.1265, 0.6675], ["N", 0.6408, 0.2616, 0.6488], ["Si", 0.4966, 0.1483, 0.5499], ["N", 0.6717, 0.857, 0.7943], ["N", 0.6687, 0.7134, 0.8741], ["Si", 0.1788, 0.678, 0.8444], ["N", 0.7788, 0.2057, 0.8557], ["N", 0.9408, 0.4675, 0.7226], ["Si", 0.3662, 0.3635, 0.4925], ["N", 0.9831, 0.1838, 0.8276], ["N", 0.866, 0.7667, 0.8213], ["N", 0.5695, 0.9307, 0.456], ["N", 0.8326, 0.0247, 0.7913], ["N", 0.4235, 0.562, 0.7363], ["N", 0.7215, 0.4621, 0.8706]]}, "definitions": "The barrier for holes is the channel's valence edge less the insulator's, and that for electrons is the insulator's conduction edge less the channel's. By our own rule, the glass's valence edge passes over one filled level for every 20 anions, which in oxides usually puts it 0.2 to 0.7 eV under the highest, and with nitrogen can put it further. Its conduction edge passes over up to as many empty levels that are spread over fewer than ten atoms.", "notes_on_the_results": {"why_null": "Most of this design's stacks have no gap, so charge can cross their interfaces and pin the line-up. The mean barriers are left null, as are those of each stack with no gap."}, "run_times": ["r²SCAN and HSE06 on the channel's crystal in our DFT code (8 atoms): 40 s on 16 vCPUs (AMD EPYC).", "melt, quench and vibrations of the glass with PET-MAD, 6 runs (133 atoms): 1,193 to 2,616 s each on 4 vCPUs (AMD EPYC, Intel Xeon).", "r²SCAN relaxation of the glass in our DFT code, 4 runs (133 atoms): 79 to 290 s each on 16 vCPUs (AMD EPYC, Intel Xeon).", "levels of the glass in our DFT code, once with HSE06 and twice with dielectric-dependent PBE0, 4 runs (133 atoms): 159 to 554 s each on 16 vCPUs (AMD EPYC).", "r²SCAN relaxation of the glass in our DFT code, with no result, 2 runs: 426 to 489 s each on 16 vCPUs (AMD EPYC, Intel Xeon).", "melt and quench of the insulator on the channel with PET-MAD, 10 runs (262 atoms): 524 to 1,491 s each on 16 vCPUs (AMD EPYC, Intel Xeon).", "r²SCAN relaxation of the stack in our DFT code, 10 runs (262 atoms): 174 to 521 s each on 16 vCPUs (Intel Xeon)."]}